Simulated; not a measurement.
{"property": "adsorption energy", "adsorbate": "InMe3", "adsorbate_name": "trimethylindium", "adsorbate_formula": "C3H9In", "surface": "bare α-Al₂O₃(0001)", "series": ["Adsorption of the compounds MMe3 on bare α-Al₂O₃(0001), changing the central atom M", "Adsorption of InMe3 on bare oxides, changing the oxide", "Adsorption of InMe3 on bare Al₂O₃, changing its form and face", "Adsorption of InMe3 on α-Al₂O₃(0001), changing how the surface is ended"], "definition": "The energy of the slab with one adsorbate, less those of the relaxed clean slab and the free adsorbate, so that a negative one means binding. It has no zero-point, thermal or spin–orbit term.", "method": "Plane-wave PAW DFT, with a dipole correction and Gaussian smearing of 0.01 eV, extrapolated to none. r²SCAN+rVV10 relaxed the slabs at a cutoff of 570 eV with the Γ point. rev-vdW-DF2, RPBE-D3, HSE06-D3 and ωB97M-V are self-consistent single points on those structures, at 510 eV (570 for ωB97M-V). D3 is the dftd3 library's, with zero damping for RPBE and Becke–Johnson damping for HSE06. The free adsorbate is in a box, at Γ, relaxed from a conformer that the learned potential OrbMol chose. The DFT code's cutoffs are the middle of a smooth edge, and its single points have its search for lower electronic states. The slab's runs have no spin, and that with the adsorbate was tested for a magnetic state.", "slab": "The slab was cut from the bulk crystal, with 4 Al–O₃–Al layers, of which the lowest is held. Its back is bare and relaxed. Its cell has 56 Al and 84 O, and one adsorbate on one side, which is 0.73 per nm².", "search": "The learned potential PET-MAD with D3 and another learned potential proposed poses from 240 starts and 48 further moves. DFT took a few steps in 16 trials, and went on to relax 12. The search was for the whole molecule, and didn't look for its reactions, whose products may lie much lower. Whichever whole structure was lowest was relaxed further, with a tolerance of 0.005 eV/Å, and 3 that then reacted were dropped, with any similar ones. Starts were put in contact, so a barrier may lie between the gas and a structure here.", "known_errors": "Against 25 measured energies of small molecules on bare MgO, TiO₂ and ZnO, r²SCAN+rVV10 passed our check. It missed them by 0.12 eV on average (20% of their mean), always binding too strongly, and changes between like cases by 0.08 eV (23%). The other methods' errors in the energies were 9% in rev-vdW-DF2, 17% in RPBE-D3, 24% in HSE06-D3 and 19% in ωB97M-V. None of those adsorbates split or took the slab's atoms, so this case counts as unchecked. In 76 adsorptions of molecules on silicon and, less often, its oxide and nitride, mostly weak ones, the mean differences from our values corrected to CCSD(T) were 8% (0.05 eV) for r²SCAN+rVV10, 10% for rev-vdW-DF2, 12% for ωB97M-V, 15% for RPBE-D3 and 17% for HSE06-D3. In 70 random cases, two searches that were at least as thorough as this one differed by over 0.05 eV in five (by up to 1.2 eV, or about 50%), and in a sixth only one of them found a minimum with the molecule whole. So a lower structure is missed in a few per cent or more. In 25 cases, 1.3 to 2 times the area moved the energy by 0.02 eV on average (1%), and 0.19 at most. In 27 cases on nine crystalline faces, a slab half as thick again moved it by 0.01 eV on average (1%) and 0.08 at most, but on rutile TiO₂(110) the thickness moved it by up to 0.3 eV (12%).", "outcome": "Each start reacted when DFT relaxed it, or ended in or near a structure that reacted when it was relaxed further, so there is no value for the whole adsorbate. The rest is for the lowest product of those starts or of the same at other sites, which needn't be the lowest that there is.", "energy_of_that_product_eV": {"r²SCAN+rVV10": -3.33, "rev-vdW-DF2": -2.88, "RPBE-D3": -2.72, "HSE06-D3": -3.38, "ωB97M-V": -3.17}, "agreement": "The 5 functionals agree on the sign. They span 0.66 eV, or 20% of r²SCAN+rVV10's value.", "in_r²SCAN+rVV10": {"geometry": {"about": "A bond here is a distance within 0.4 Å of the sum of two covalent radii, or 0.3 Å with H.", "binding": "It is split into CH3In (bonded to the surface's O) and 2 × CH3 (bonded to the surface's Al). Within the adsorbate 2 In–C bonds opened. Within the slab 2 Al–O bonds formed.", "bonds_to_the_surface": {"adsorbate C (which had bonds to 3 H and 1 In) to surface Al (which had bonds to 3 O)": {"ang": [1.98, 1.99], "bond_index_ICOBI": [0.68, 0.66]}, "adsorbate In (which had bonds to 3 C) to surface O (which had bonds to 3 Al)": {"ang": [2.15, 2.17, 2.2], "bond_index_ICOBI": [0.37, 0.36, 0.37]}}, "height_of_its_lowest_In_over_the_outermost_Al_and_O_ang": 1.55, "its_most_changed_bonds_free_and_adsorbed_ang": {"In–C": [[2.169, 2.118]], "C–H": [[1.09, 1.101], [1.091, 1.099], [1.089, 1.096], [1.092, 1.088]]}, "largest_move_in_the_slab_but_for_H_ang": {"Al": 0.68}, "shortest_distance_to_its_periodic_images_ang": 6.78}, "rVV10's_term_within_the_whole_eV": -0.46, "bader_charges_e": {"net_on_the_adsorbate's_atoms": -0.15, "at_its_closest_bonds_before_and_after": {"adsorbate C (which had bonds to 3 H and 1 In)": [-0.38, -0.73], "surface Al (which had bonds to 3 O)": [2.55, 2.54], "adsorbate In (which had bonds to 3 C)": [1.23, 1.64], "surface O (which had bonds to 3 Al)": [-1.71, -1.64]}}, "dipole_of_the_free_adsorbate_debye": 0.01, "shift_of_the_vacuum_level_on_adsorption_eV": 0.16, "other_relaxed_structures": [{"binding": "It is split into CH3In (bonded to the surface's O) and 2 × CH3 (bonded to the surface's Al). Within the adsorbate 2 In–C bonds opened. Within the slab 2 Al–O bonds formed.", "energy_from_the_same_zero_eV": -2.71}], "structure": {"about": "In Å, from the slab's nearest atom, with z along the outward normal.", "cell_ang": [[12.576, 0.0, 0.0], [-6.288, 10.891, 0.0], [0.0, 0.0, 28.0]], "adsorbate": ["In -2.89 -0.51 0.94", "C -3.52 0.23 2.82", "H -4.59 0.05 2.90", "H -3.32 1.30 2.84", "H -2.99 -0.27 3.61", "C -3.49 -3.11 1.94", "H -4.31 -2.68 2.51", "H -2.55 -2.76 2.39", "H -3.49 -4.19 2.15", "C -0.14 -0.01 1.98", "H -0.72 0.78 2.46", "H -0.39 -0.95 2.47", "H 0.90 0.19 2.26"], "nearest_atoms_of_the_slab": ["Al 0.00 0.00 0.00", "Al -3.67 -3.23 -0.04", "O -3.90 -1.53 -0.66", "O -3.04 0.91 -0.70", "O -1.40 -1.03 -0.60", "Al -2.73 -0.56 -1.98", "O -2.15 -3.70 -0.73", "O -0.34 1.57 -0.70", "O 1.46 -0.61 -0.69", "O -4.95 -4.20 -0.70", "Al -4.61 1.58 -1.20", "O -3.05 -6.15 -0.66", "O -5.82 0.45 -0.70", "Al -5.47 -1.10 -1.50", "O 2.22 2.00 -0.65", "Al -1.83 2.02 -1.51", "Al -1.00 -2.60 -1.51", "O 0.51 -3.01 -0.64"]}}, "orbital_levels_from_the_vacuum_eV": {"about": "A thin slab's edges differ from a thick crystal's, and may be those of either face. An empty level within 1.2 eV of the vacuum is left out.", "r²SCAN+rVV10": {"clean_slab_over_the_whole_zone": {"highest_filled": -6.63, "lowest_empty": -1.29}, "free_adsorbate": {"highest_filled": -6.04, "lowest_empty": -1.29}, "with_the_adsorbate_on_the_mesh": {"highest_filled": -6.47, "lowest_empty": -1.59, "shares_of_those_on_the_adsorbate": [0.35, 0.67]}}, "HSE06": {"clean_slab_over_the_whole_zone": {"highest_filled": -7.37}, "free_adsorbate": {"highest_filled": -6.61, "lowest_empty": -1.21}, "with_the_adsorbate_on_the_mesh": {"highest_filled": -7.14, "lowest_empty": -1.4, "shares_of_those_on_the_adsorbate": [0.49, 0.52]}}}, "runs_below": "They are those on the slab with its adsorbate, and any that ran out of memory. The references' had like inputs, and are left out with their warnings. The first steps were stopped after six on purpose, which the DFT code can call a failure.", "run_times": ["relaxations with a learned potential, and not DFT (153 atoms): 43 s on one shared H100.", "search for poses with the learned potential PET-MAD-S 1.6.0 and D3 (153 atoms): 2,295 s on 16 vCPUs (AMD EPYC).", "r²SCAN+rVV10 first steps from several poses in the DFT code, 5 runs (153 atoms): 117 to 376 s each on 8 vCPUs (AMD EPYC).", "r²SCAN+rVV10 relaxation, 15 runs (153 atoms): 42 to 671 s each on 8 vCPUs (AMD EPYC).", "r²SCAN+rVV10 single point, 7 runs (153 atoms): 103 to 412 s each on 8 vCPUs (AMD EPYC).", "rev-vdW-DF2 and RPBE single points (153 atoms): 49 s on 8 vCPUs (AMD EPYC).", "HSE06 single point (153 atoms): 19 s on one H200.", "ωB97M-V single point (153 atoms): 22 s on one H200."]}